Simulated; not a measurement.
{"material": "amorphous SiO₂/largely crystalline HfO₂ with an oxide layer of 50% Ag and 50% Ge", "family": "dipole layers between amorphous silica and largely crystalline hafnia", "design": {"dopant": "Ag", "codopant": "Ge", "share": 50}, "added_cations_1e14_per_cm2": {"Ag": 3.63, "Ge": 3.63}, "method": "Learned potentials made this structure. NEP89 quenched the two films, and PET-MAD relaxed them, and then, with every mass set to 25 u, melted the middle of the stack at 5000 K, held it at 3200 K for 4.5 ps, cooled it to 1400 K in 9 ps and then to 100 K, and relaxed it. r²SCAN at 500 eV (PAW, Γ point, dipole correction) then relaxed it for up to 12 steps, towards 0.12 eV/Å. Atoms tagged 0 stayed where the potentials put them, and those tagged 2 moved as one body. The undoped stacks' and crystalline oxides' values were calculated beforehand in the DFT code, with the same PAW files. A threshold shift is the vacuum step of a blank, which is the same stack with a layer of HfO₂, less this stack's.", "check_against_measurements": "This method missed its check: for six elements, differences between mean shifts were 0.32 V off, where 0.25 was allowed and predicting no change gives 0.44. That supports a large change's direction, and not its size. The other quantities are unchecked. No measured shift was compared for Ag. No measured shift was compared for Ge.", "limits": "There is no silicon channel, gate metal or fixed charge, and the layer was put at the interface by hand. The potentials have no explicit long-range electrostatics. PET-MAD's energies favour large dipoles more than r²SCAN's do, so it probably exaggerates differences between layers. The slab's free faces can set its gap. The melt's height is fixed by an assumed volume for each oxide, which the added thickness mostly repeats.", "note": "This is one small glass. Its step scatters from glass to glass by 0.6 to 1.2 V, depending on the layer, so only the mean of many is a prediction. A state's shares are as the DFT code divides it among the atoms, and another division would give other shares.", "zero_of_the_shifts": "The blank only adds HfO₂ to HfO₂, which should shift nothing, yet its vacuum step lies 0.26 ± 0.05 V from that of the stack with no layer, for an unknown cause. So the zero of these shifts is unsure by about that much, and those from the blank were mostly more negative than the measured ones.", "threshold_shift_of_all_cells_V": {"mean": -0.768, "standard_error": 0.079, "cells": 123, "mean_from_the_stack_with_no_layer": -0.512}, "r2SCAN": {"vacuum_step_hafnia_less_silica_eV": -1.029, "slab_gap_eV": 2.068, "highest_filled_state_shares": {"O": 0.39, "Si": 0.0, "Hf": 0.01, "Ge": 0.02, "Ag": 0.58}, "lowest_empty_state_shares": {"O": 0.43, "Si": 0.01, "Hf": 0.03, "Ge": 0.05, "Ag": 0.47}, "threshold_shift_V": 0.233, "largest_force_left_eV_per_angstrom": 0.076, "dopants": {"Ag": {"effective_coordination_number": 2.83, "oxygen_bond_angstrom": 2.299, "share_of_its_oxygens_on_Si": 0.0, "share_of_its_oxygens_on_Hf": 0.67}, "Ge": {"effective_coordination_number": 3.9, "oxygen_bond_angstrom": 1.762, "share_of_its_oxygens_on_Si": 0.07, "share_of_its_oxygens_on_Hf": 0.57}}, "Si_O_Si_bridges": 47, "oxygens_on_one_Si": 2, "O_O_bonds": 0}, "structure_from_the_learned_potentials": {"cell_angstrom": [10.5, 10.5, 29.0], "elements": "O Si O O Si O O O Si O O O Si Si O O Si O O Si Si Si O O O O O O O Si Si O O Si O Si Si O Si O O O O O O O Si O O Si O Si O Si O Si O O O Si O O O Si O O Si Si O O O O O O Hf O O Hf O Hf O Hf O O Hf O O O O O O Hf O O Hf Hf O O Hf O Hf O O O O O O Hf Hf Hf O Hf O Hf Hf O Hf O O O O Hf O O O Hf Hf O O Hf O O O Hf O O Hf O O O Hf O O O O Ge Ag O O O O Ag Ag O O Ge O Ge O Ge Ag O", "tags": "111010011110011110000000011011011100110100001000111110100110100100001011222122221211212122112121111122112111112221121122112212211222121112221221111111111111111111", "positions_angstrom": [[0.324, 8.464, 12.606], [9.599, 9.474, 12.281], [5.928, 6.103, 9.303], [5.727, 4.44, 7.491], [3.864, 8.384, 13.02], [9.86, 3.636, 6.091], [4.069, 10.345, 7.829], [7.357, 7.796, 10.52], [0.685, 1.579, 12.024], [6.85, 3.855, 9.854], [5.37, 7.876, 12.538], [3.89, 1.062, 5.487], [5.192, 7.603, 6.275], [6.08, 1.069, 11.015], [0.877, 4.709, 10.151], [3.199, 5.831, 9.393], [1.58, 6.022, 9.456], [2.062, 2.992, 5.84], [9.553, 6.292, 6.249], [6.739, 4.906, 8.648], [4.602, 10.347, 6.284], [10.162, 10.208, 6.717], [0.714, 2.523, 8.027], [4.682, 3.587, 5.403], [3.867, 2.398, 7.746], [8.248, 9.046, 13.085], [2.195, 1.28, 12.484], [0.279, 1.008, 5.919], [8.928, 2.312, 9.348], [8.428, 8.601, 9.577], [3.622, 2.554, 6.126], [2.675, 7.274, 12.807], [4.828, 1.432, 11.998], [5.944, 8.397, 11.086], [6.201, 0.14, 6.452], [4.479, 6.776, 9.119], [1.2, 7.209, 12.115], [0.591, 1.401, 10.432], [4.22, 1.172, 8.771], [3.218, 0.922, 10.035], [7.399, 4.626, 5.515], [4.439, 8.884, 5.577], [8.222, 4.952, 7.962], [5.248, 6.187, 5.48], [5.678, 1.38, 9.46], [1.017, 6.368, 7.956], [5.783, 4.693, 5.898], [9.318, 7.638, 8.584], [0.426, 5.796, 12.462], [0.072, 4.479, 11.573], [3.479, 9.625, 12.042], [3.425, 0.68, 11.64], [10.115, 0.514, 12.672], [8.778, 4.847, 6.415], [6.269, 9.983, 11.162], [7.301, 9.563, 6.954], [8.658, 9.953, 6.176], [0.466, 3.137, 12.409], [1.315, 7.257, 10.486], [10.303, 7.266, 7.34], [7.4, 1.927, 11.447], [10.142, 0.188, 8.271], [4.367, 7.405, 7.645], [8.089, 3.08, 10.496], [7.586, 9.566, 8.557], [0.325, 8.695, 6.686], [10.347, 1.604, 9.038], [0.586, 2.57, 6.412], [8.998, 4.191, 11.257], [6.732, 8.081, 6.552], [9.314, 9.43, 10.671], [4.676, 8.049, 10.114], [8.861, 9.476, 21.583], [5.361, 6.753, 21.782], [1.862, 8.227, 23.168], [3.724, 8.157, 19.534], [3.603, 1.832, 23.592], [0.108, 0.391, 22.062], [5.354, 4.224, 21.585], [0.108, 5.64, 22.069], [9.606, 9.3, 15.439], [5.363, 8.227, 23.172], [1.802, 7.74, 17.951], [8.975, 5.088, 17.67], [7.109, 0.389, 22.069], [0.367, 5.291, 15.71], [7.107, 1.829, 23.597], [3.713, 2.864, 19.779], [0.111, 9.522, 23.535], [1.859, 6.753, 21.78], [6.961, 8.128, 19.246], [6.996, 7.005, 17.577], [1.858, 1.503, 21.776], [7.281, 7.461, 15.58], [8.855, 2.976, 23.173], [1.876, 9.204, 19.473], [3.595, 0.156, 19.953], [3.994, 8.866, 14.548], [5.407, 4.115, 19.352], [3.31, 6.189, 16.074], [1.856, 2.975, 23.169], [7.114, 9.523, 23.545], [0.094, 5.414, 19.896], [5.173, 8.143, 17.301], [3.611, 7.083, 23.592], [3.949, 1.102, 15.939], [3.566, 5.408, 19.777], [3.632, 6.697, 18.076], [0.219, 1.316, 18.249], [0.098, 6.711, 18.328], [0.108, 1.828, 23.593], [3.609, 5.64, 22.067], [8.86, 6.754, 21.781], [3.56, 1.416, 18.31], [1.889, 3.919, 19.505], [8.858, 1.506, 21.78], [8.7, 4.072, 19.515], [0.192, 0.145, 19.959], [3.613, 9.525, 23.543], [0.112, 7.081, 23.596], [10.409, 2.882, 19.52], [8.795, 9.312, 19.418], [5.366, 9.474, 21.587], [5.359, 1.502, 21.783], [5.509, 5.64, 17.954], [8.862, 8.227, 23.17], [7.108, 5.638, 22.07], [6.754, 10.147, 15.222], [9.968, 2.6, 16.701], [3.608, 0.389, 22.066], [7.099, 4.271, 23.546], [1.865, 9.474, 21.582], [5.448, 3.402, 14.66], [5.355, 2.977, 23.171], [7.116, 0.019, 19.999], [1.9, 0.067, 17.969], [5.405, 9.4, 19.487], [8.85, 4.226, 21.588], [7.113, 7.079, 23.597], [1.856, 4.224, 21.586], [4.966, 9.796, 15.985], [0.101, 4.271, 23.542], [3.604, 4.274, 23.543], [7.149, 5.369, 19.961], [4.686, 3.064, 17.495], [4.266, 2.862, 15.749], [6.364, 5.442, 14.852], [0.076, 8.144, 19.739], [7.099, 2.989, 19.07], [9.065, 0.153, 17.99], [8.924, 7.719, 17.886], [9.79, 0.897, 15.361], [7.281, 2.036, 14.683], [1.804, 5.196, 17.899], [2.627, 3.491, 15.427], [9.494, 4.202, 16.141], [5.209, 0.157, 17.911], [2.069, 4.995, 16.088], [1.906, 2.55, 18.02], [8.06, 8.912, 14.862], [7.261, 1.417, 17.463], [8.28, 4.077, 14.967]]}, "structure_after_r2SCAN": {"cell_angstrom": [10.5, 10.5, 29.0], "elements": "O Si O O Si O O O Si O O O Si Si O O Si O O Si Si Si O O O O O O O Si Si O O Si O Si Si O Si O O O O O O O Si O O Si O Si O Si O Si O O O Si O O O Si O O Si Si O O O O O O Hf O O Hf O Hf O Hf O O Hf O O O O O O Hf O O Hf Hf O O Hf O Hf O O O O O O Hf Hf Hf O Hf O Hf Hf O Hf O O O O Hf O O O Hf Hf O O Hf O O O Hf O O Hf O O O Hf O O O O Ge Ag O O O O Ag Ag O O Ge O Ge O Ge Ag O", "tags": "111010011110011110000000011011011100110100001000111110100110100100001011222122221211212122112121111122112111112221121122112212211222121112221221111111111111111111", "positions_angstrom": [[0.418, 8.56, 12.532], [9.669, 9.531, 12.204], [5.936, 6.11, 9.291], [5.727, 4.44, 7.491], [3.891, 8.468, 13.021], [9.86, 3.636, 6.091], [4.069, 10.345, 7.829], [7.374, 7.801, 10.521], [0.72, 1.639, 11.99], [6.854, 3.859, 9.854], [5.376, 7.901, 12.533], [3.89, 1.062, 5.487], [5.192, 7.603, 6.275], [6.087, 1.075, 11.013], [0.871, 4.743, 10.137], [3.215, 5.808, 9.37], [1.602, 6.038, 9.45], [2.062, 2.992, 5.84], [9.553, 6.292, 6.249], [6.739, 4.906, 8.648], [4.602, 10.347, 6.284], [10.162, 10.208, 6.717], [0.714, 2.523, 8.027], [4.682, 3.587, 5.403], [3.867, 2.398, 7.746], [8.334, 9.058, 12.985], [2.212, 1.304, 12.476], [0.279, 1.008, 5.919], [8.927, 2.302, 9.358], [8.435, 8.606, 9.569], [3.622, 2.554, 6.126], [2.705, 7.331, 12.871], [4.836, 1.426, 11.999], [5.959, 8.406, 11.081], [6.201, 0.14, 6.452], [4.479, 6.776, 9.119], [1.259, 7.264, 12.103], [0.646, 1.455, 10.401], [4.22, 1.172, 8.771], [3.217, 0.954, 10.026], [7.399, 4.626, 5.515], [4.439, 8.884, 5.577], [8.222, 4.952, 7.962], [5.248, 6.187, 5.48], [5.68, 1.382, 9.458], [1.017, 6.368, 7.956], [5.783, 4.693, 5.898], [9.318, 7.638, 8.584], [0.435, 5.871, 12.422], [0.08, 4.534, 11.566], [3.467, 9.624, 11.954], [3.427, 0.693, 11.622], [10.114, 0.588, 12.576], [8.778, 4.847, 6.415], [6.292, 9.991, 11.148], [7.301, 9.563, 6.954], [8.658, 9.953, 6.176], [0.514, 3.196, 12.387], [1.409, 7.285, 10.476], [10.303, 7.266, 7.34], [7.398, 1.946, 11.453], [10.142, 0.188, 8.271], [4.367, 7.405, 7.645], [8.096, 3.092, 10.498], [7.586, 9.566, 8.557], [0.325, 8.695, 6.686], [10.347, 1.604, 9.038], [0.586, 2.57, 6.412], [9.011, 4.203, 11.249], [6.732, 8.081, 6.552], [9.359, 9.451, 10.604], [4.693, 8.049, 10.106], [9.199, 10.041, 21.248], [5.7, 7.318, 21.448], [2.2, 8.793, 22.833], [4.027, 8.682, 19.276], [3.941, 2.397, 23.257], [0.446, 0.956, 21.727], [5.693, 4.789, 21.251], [0.446, 6.205, 21.734], [9.821, 9.674, 15.181], [5.702, 8.792, 22.838], [2.143, 8.274, 17.633], [9.318, 5.58, 17.336], [7.447, 0.954, 21.734], [0.724, 5.777, 15.384], [7.445, 2.394, 23.262], [4.044, 3.39, 19.438], [0.45, 10.088, 23.2], [2.197, 7.318, 21.445], [7.298, 8.664, 19.048], [7.367, 7.351, 17.546], [2.196, 2.069, 21.441], [7.592, 7.713, 15.525], [9.194, 3.541, 22.838], [2.212, 9.736, 19.156], [3.925, 0.701, 19.624], [4.097, 9.156, 14.458], [5.705, 4.584, 19.025], [3.663, 6.682, 15.781], [2.194, 3.54, 22.834], [7.453, 10.088, 23.21], [0.433, 5.949, 19.575], [5.496, 8.627, 17.134], [3.949, 7.648, 23.257], [4.223, 1.553, 15.622], [3.871, 5.937, 19.479], [3.964, 7.226, 17.787], [0.561, 1.845, 17.924], [0.449, 7.254, 18.025], [0.446, 2.394, 23.258], [3.947, 6.205, 21.732], [9.198, 7.319, 21.446], [3.876, 1.924, 17.967], [2.211, 4.452, 19.185], [9.196, 2.071, 21.445], [9.056, 4.59, 19.188], [0.531, 0.694, 19.631], [3.952, 10.091, 23.209], [0.451, 7.646, 23.262], [10.741, 3.414, 19.195], [9.124, 9.847, 19.111], [5.705, 10.039, 21.252], [5.697, 2.067, 21.448], [5.76, 6.08, 17.66], [9.2, 8.792, 22.835], [7.446, 6.204, 21.736], [6.956, 10.404, 14.995], [10.297, 3.082, 16.365], [3.946, 0.955, 21.731], [7.437, 4.837, 23.212], [2.203, 10.04, 21.248], [5.767, 3.786, 14.278], [5.694, 3.542, 22.837], [7.442, 0.575, 19.656], [2.23, 0.582, 17.631], [5.721, 9.916, 19.164], [9.188, 4.791, 21.254], [7.451, 7.644, 23.263], [2.194, 4.789, 21.251], [5.179, 10.204, 15.738], [0.439, 4.836, 23.208], [3.942, 4.84, 23.209], [7.547, 6.003, 19.523], [5.069, 3.51, 17.143], [4.599, 3.294, 15.406], [6.612, 5.849, 14.568], [0.436, 8.682, 19.44], [7.43, 3.522, 18.832], [9.401, 0.676, 17.668], [9.25, 8.227, 17.669], [9.988, 1.27, 15.171], [7.639, 2.524, 14.337], [2.124, 5.711, 17.578], [2.983, 3.988, 15.122], [9.842, 4.696, 15.796], [5.523, 0.662, 17.588], [2.422, 5.494, 15.775], [2.235, 3.081, 17.706], [8.26, 9.163, 14.758], [7.562, 1.927, 17.163], [8.649, 4.568, 14.604]]}, "run_times": ["melt and quench of 2 cells with the learned potential PET-MAD, 64 runs (162 atoms): 2,078 to 6,622 s each on 4 vCPUs (AMD EPYC, Intel Xeon).", "r²SCAN relaxation, 127 runs (162 atoms): 109 to 910 s each on 16 vCPUs (AMD EPYC, Intel Xeon).", "HSE06 single point, 3 runs (162 atoms): 580 to 706 s each on 16 vCPUs (AMD EPYC)."]}